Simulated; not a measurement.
{"formula": "Nb2Ni9Al", "space_group": "P4/mmm", "property": "relaxed structure and formation energy", "method": {"name": "r²SCAN", "program": "dft", "known_error": "On alloys and other crystals with few anions or none in our tests, it missed measured formation enthalpies by 0.05 eV per atom and volumes by 1.5% on average. Its competing phases and elements may have used any of our builds. Put on one zero, their energies agreed within 0.13 meV per atom in nine of ten, but about one magnetic run in fifty ended in another state."}, "notes": ["A learned potential took the relaxation's first steps, and DFT finished it. No distortion of lower symmetry was looked for, except any that an order of spins or orbitals brings, so the crystal may be unstable against one.", "The hull is built from a list of measured and predicted phases of these elements, in the same method. Most of those were relaxed by a learned potential and then loosely by DFT, which in a few left the potential's cell as it was.", "In our tests the cohesive energies of 22 transition metals missed by 0.4 eV per atom on average, and a compound carries its elements' errors in proportion.", "The states at the Fermi level are averaged over about 0.1 eV.", "A label such as Ni1 counts that element's sites, in the structure's order.", "The formation energy is relative to bcc Nb, ferromagnetic fcc Ni and fcc Al.", "Our list of phases has no other structure of this formula, so none was compared."], "structure": {"cell": {"a": 3.616, "c": 10.741}, "sites": [["Nb", "2g", 0, 0, 0.3257], ["Ni", "1c", 0.5, 0.5, 0], ["Ni", "2e", 0, 0.5, 0.5], ["Ni", "2h", 0.5, 0.5, 0.3324], ["Ni", "4i", 0, 0.5, 0.1621], ["Al", "1a", 0, 0, 0]], "relaxed_in": "r²SCAN", "before_relaxation": {"source": "a calculated one from the Alexandria database", "space_group": "P4/mmm", "cell": {"a": 3.657, "c": 10.87}, "sites": [["Nb", "2g", 0, 0, 0.3259], ["Ni", "1c", 0.5, 0.5, 0], ["Ni", "2e", 0, 0.5, 0.5], ["Ni", "2h", 0.5, 0.5, 0.3325], ["Ni", "4i", 0, 0.5, 0.162], ["Al", "1a", 0, 0, 0]]}}, "values": {"formation_energy_eV_per_atom": -0.297, "energy_above_hull_meV_per_atom": 46, "cohesive_energy_eV_per_atom": 5.16, "band_gap_eV": 0.0, "states_at_fermi_level_per_eV_per_atom": 0.69, "unenhanced_sommerfeld_coefficient_mJ_per_K2_per_mol_of_atoms": 1.62, "density_g_per_cm3": 8.76, "volume_Å3_per_atom": 11.7, "magnetic_order": "none", "dimensions_of_bonding": 3, "is_polar": false, "nearest_neighbours_Å": {"Ni–Al": 2.51, "Ni–Ni": 2.51, "Nb–Ni": 2.52}, "neighbours": {"Nb": "12 Ni (4 at 2.52, 4 at 2.56 and 4 at 2.60 Å) [cuboctahedron]", "Ni1": "8 Ni at 2.51 Å and 4 Al at 2.56 Å [cuboctahedron]", "Ni2": "8 Ni (4 at 2.55 and 4 at 2.56 Å) and 4 Nb at 2.60 Å [cuboctahedron]", "Ni3": "8 Ni (4 at 2.55 and 4 at 2.57 Å) and 4 Nb at 2.56 Å [cuboctahedron]", "Ni4": "8 Ni (2 at 2.51, 4 at 2.56 and 2 at 2.57 Å), 2 Al at 2.51 Å and 2 Nb at 2.52 Å [cuboctahedron]", "Al": "12 Ni (8 at 2.51 and 4 at 2.56 Å) [cuboctahedron]"}, "shortest_distances_of_other_pairs_Å": {"Nb–Al": 3.5, "Nb–Nb": 3.62, "Al–Al": 3.62}, "lowest_mixture_of_other_formulas": [{"formula": "NbNi6Al", "space_group": "P4/mmm", "share_of_atoms": 0.667, "formation_energy_eV_per_atom": -0.372, "structure_is_from": "Alexandria"}, {"formula": "NbNi3", "space_group": "Pmmn", "share_of_atoms": 0.333, "formation_energy_eV_per_atom": -0.281, "structure_is_from": "the Materials Project"}], "energy_above_that_mixture_meV_per_atom": 46}, "notes_on_the_results": {"notes": ["No lower state came from starting with parallel or opposed spins."]}, "run_times": {"relaxation_and_ground_state": ["The learned potential PET-OMat, first guess at the structure, which DFT may not use (12 atoms): 8 s on 4 vCPUs (Intel Xeon).", "r²SCAN single point, 6 runs (12 atoms): from 7 s (256 k-points, light settings) to 14 s (256 k-points, spin-polarised, light settings) on 4 vCPUs (AMD EPYC), summing to 68 s.", "r²SCAN single point, 4 runs (24 atoms, 128 k-points, spin-polarised, light settings): 11 to 24 s each on 16 vCPUs (AMD EPYC), summing to 62 s.", "r²SCAN relaxation, 2 runs (12 atoms): 8 s (588 k-points, 4 steps) and 11 s (256 k-points, 5 steps) on 16 vCPUs.", "r²SCAN single point with band energies (12 atoms, 324 k-points, bands at 170 k-points): 11 s on 16 vCPUs (AMD EPYC).", "Together these used 30 vCPU-minutes."]}}